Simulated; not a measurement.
{"formula": "Fe3NiAs4", "space_group": "Pm", "property": "Bader charges", "method": {"name": "r²SCAN, with Bader's analysis of the density", "program": "our DFT code", "known_error": "In our tests on over 100 crystals, our DFT code's and VASP's mean charges of an element differed by 0.01 e in the median, and by about 0.3 e at most, in perchlorates, where our DFT code's match a calculation with all the electrons."}, "notes": ["Sites are numbered by element in the order of the structure's list, and are given only where an element's atoms differ by 0.05 e or more.", "A Bader charge is not an oxidation state: in a salt it's usually smaller, and in an alloy it also counts how the atoms share the space.", "Our own script averages the atoms' charges, and gives any maximum of the density on a bond between two like atoms of a non-metal or metalloid to those atoms.", "Electrons between the atoms, as in an electride, count as an atom's unless the density has a maximum there.", "The remaining notes are on the crystal's structure and ground state.", "r²SCAN puts the magnetic metals Cr, Fe and Co too low in energy beside many of their compounds, so one that has been made can seem unstable, most of all where that element is among its competing phases.", "r²SCAN can give a metal moments that are too large, or that the real one lacks, and can choose the wrong order."], "values": {"mean_charges_e": {"Fe": 0.48, "Ni": 0.16, "As": -0.4}, "charges_of_unlike_sites_e": {"As1": -0.37, "As2": -0.36, "As3": -0.42, "As4": -0.45}, "mean_basin_volumes_Å3": {"Fe": 10.7, "Ni": 11.0, "As": 17.3}}, "structure": {"cell": {"a": 5.462, "b": 3.387, "c": 6.072, "beta": 89.84}, "sites": [["Fe", "1a", 0, 0, 0], ["Fe", "1a", 0.4963, 0, 0.0974], ["Fe", "1b", 0.4909, 0.5, 0.5041], ["Ni", "1b", -0.0087, 0.5, 0.5877], ["As", "1a", 0.1989, 0, 0.3749], ["As", "1a", 0.7019, 0, 0.7189], ["As", "1b", 0.2891, 0.5, 0.8703], ["As", "1b", 0.7864, 0.5, 0.2187]], "relaxed_in": "r²SCAN", "starting_structure": "a calculated one from the Materials Project"}, "ground_state": {"method": "r²SCAN", "program": "our DFT code", "energy_above_hull_meV_per_atom": 32, "magnetic_order": "ferrimagnetic"}, "run_times": {"this_property": ["Our DFT code, r²SCAN single point with Bader charges (8 atoms, 770 k-points, spin-polarised): 97 s on 16 vCPUs (AMD EPYC)."]}}